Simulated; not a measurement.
{"formula": "Li3In2(PO4)3", "space_group": "R-3", "property": "electric field gradients and quadrupole couplings", "method": {"name": "r²SCAN", "program": "dft", "known_error": "In our tests on 74 crystals, 83 quadrupole couplings of various elements lay typically 10% from the measured ones, and within 25% four times in five, though small ones can be far off."}, "notes": ["The gradients are for atoms at rest. Vzz is the tensor's principal value of largest size. A coupling is the size of eQVzz/h, for the isotope's tabulated quadrupole moment Q (Stone, IAEA, INDC(NDS)-0833, 2021). A site's number counts its element's sites in the structure's order.", "Spin–orbit coupling is left out, which can move the gradients at and beside In. In our tests it moved some heavy elements' by next to nothing, and Bi's in Bi₂Se₃ by over half.", "The remaining notes are on the crystal's structure and ground state.", "The gap in r²SCAN is typically 20 to 30% too narrow, by our tests."], "caution": "Some of these results are doubtful; see the notes after them.", "structure": {"cell": {"a": 8.535, "c": 23.322}, "sites": [["Li", "18f", 0.0193, 0.3781, 0.2137], ["In", "6c", 0, 0, 0.1544], ["In", "6c", 0, 0, 0.3539], ["P", "18f", 0.0007, 0.7033, 0.2489], ["O", "18f", 0.0051, 0.7988, 0.3033], ["O", "18f", 0.0652, 0.8388, 0.5878], ["O", "18f", 0.0783, 0.5684, 0.8654], ["O", "18f", 0.0931, 0.5645, 0.563]], "relaxed_in": "r²SCAN", "starting_structure": "a calculated one from the Materials Project"}, "values": {"sites": {"Li": {"Vzz_1e21_V_per_m2": 0.156, "asymmetry": 0.98, "isotope": "7Li", "quadrupole_coupling_size_MHz": 0.151, "highest_NQR_line_MHz": 0.086}, "In1": {"Vzz_1e21_V_per_m2": 4.31, "asymmetry": 0.0, "Vzz_axis": "along c", "isotope": "115In", "quadrupole_coupling_size_MHz": 80.5, "highest_NQR_line_MHz": 13.4}, "In2": {"Vzz_1e21_V_per_m2": -2.29, "asymmetry": 0.0, "Vzz_axis": "along c", "isotope": "115In", "quadrupole_coupling_size_MHz": 42.8, "highest_NQR_line_MHz": 7.14}, "P": {"Vzz_1e21_V_per_m2": 2.1, "asymmetry": 0.91}, "O1": {"Vzz_1e21_V_per_m2": 10.9, "asymmetry": 0.1, "isotope": "17O", "quadrupole_coupling_size_MHz": 6.77, "highest_NQR_line_MHz": 2.03}, "O2": {"Vzz_1e21_V_per_m2": 9.42, "asymmetry": 0.6, "isotope": "17O", "quadrupole_coupling_size_MHz": 5.83, "highest_NQR_line_MHz": 1.65}, "O3": {"Vzz_1e21_V_per_m2": 8.85, "asymmetry": 0.42, "isotope": "17O", "quadrupole_coupling_size_MHz": 5.48, "highest_NQR_line_MHz": 1.59}, "O4": {"Vzz_1e21_V_per_m2": 10.1, "asymmetry": 0.42, "isotope": "17O", "quadrupole_coupling_size_MHz": 6.27, "highest_NQR_line_MHz": 1.82}}}, "ground_state": {"method": "r²SCAN", "program": "dft", "energy_above_hull_meV_per_atom": 8, "magnetic_order": "none"}, "notes_on_the_results": {"notes": ["By Löwdin's projections, In1's p orbital along the axis of Vzz holds 0.35 electrons, and the two across it 0.39 each on average; In2's p orbital along the axis of Vzz holds 0.38 electrons, and the two across it 0.36 each on average. These counts move charge from anions to cations, so they compare only between sites with like neighbours, and to about 0.03 electron. In our tests an imbalance of under 0.2 electron followed the gradient poorly.", "Where the asymmetry is near 1, Vzz's sign and axis say little."]}, "run_times": {"this_property": ["r²SCAN single point with electric field gradients (40 atoms, 98 k-points): 12 s on 16 vCPUs (AMD EPYC).", "r²SCAN single point (40 atoms, 98 k-points): 17 s on 16 vCPUs (AMD EPYC).", "Together these used 7.7 vCPU-minutes."]}}